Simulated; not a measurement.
{"film": "amorphous WO₃", "gas": "HBr", "bond": "W–O", "reaction": "W–O + HBr → W–Br + H–O", "method": "Plane-wave PAW DFT in VASP 6.6.1, at Γ, in fixed periodic cells with one molecule and no spin. The learned potential PET-MAD, with D3(BJ), proposed paths from each bond's roomiest sides, chose the bonds that DFT repeats, and chose the optimiser's steps. r²SCAN+rVV10 converged every minimum and saddle on its own forces at 400 eV, and relaxed down both sides of each saddle. Vibrations, and the energies that an outcome or a doubt quotes, are also at those settings. The other energies are single points at those structures, at 600 eV and with harder PAW datasets for most non-metals, in r²SCAN+rVV10, r²SCAN, rev-vdW-DF2 and PBE0-D3(BJ), of which the last three may prefer other structures. The top and the products were also tried as a triplet and with opposed spins, in r²SCAN+rVV10.", "cells": "The film is modelled by 6 periodic cells, with no surface, which were chosen from 7 for a low energy and a wide gap. First the learned potential PET-MAD-S 1.6 quenched them from the melt at a median of about 70 K/ps, with springs to keep hot anions from pairing. r²SCAN, in an earlier build of our DFT code, then aged each by keeping whichever of over 100 local disturbances lowered it, and r²SCAN+rVV10 relaxed it to zero stress. The cells that are wide enough to use are open ones, with large voids and many terminal O. This record uses 3 of them, with their atoms relaxed again in VASP.", "atoms_in_a_cell": {"O": 81, "W": 27}, "check_against_measurements": "These reactions missed our check against the literature, which is thin, and covers only H₂O and H₂ at Si–O, Ge–O, Si–Si and Si–N. With zero-point energies, r²SCAN+rVV10's lowest energies of reaction were 0.5 to 1.6 eV under four measured enthalpies, in silica, a sodium silicate and amorphous silicon, with one sign right. That mean error of 1.1 eV, or 530% of their size, misses both our first mark of 35% and the looser 0.3 eV that replaced it. Looking afterwards, we found each measured value between our lowest and typical ones, so these quickly made cells' most strained bonds are probably weaker than those that such measurements see. Only two of three measured orders were right, as H₂ came out harder to free from silicon than from its nitride. Two barriers met their mark of 25% on average, which says little: H₂'s release from silicon was 36% too high, and SiO₂'s typical barrier for H₂O matched a value that a model only extrapolates from the growth of cracks.", "known_errors": "In 14 such reactions of small molecules, all four functionals put the top too low against CCSD(T), by 0.16 to 0.23 eV on average (12 to 18%). So their agreement doesn't bound the error, and a rate may be 10³ to 10⁴ times too high at 25 °C, though tunnelling would raise the true one. Their energies of reaction were 0.03 to 0.05 eV off (4 to 8%). At 26 bonds in films, none of them a sulphide or selenide, our second DFT code agreed in r²SCAN+rVV10 to about 0.01 eV (1 to 2%). So did a 2×2×2 mesh, but for In₂O₃ and silicon's Si–Si, where it was 0.05 to 0.08 eV higher (3 to 13%). The search can miss the molecule's lowest pose near a bond, which leaves a barrier too low. The rest is by the learned potential. In a cell twice as wide, tops moved by 0.05 eV on average (3%) and products by 0.08 eV (13%), mostly down. The choice of random bonds leaves a typical value unsure by about 0.2 eV (11% of a top, and 27% of an energy of reaction), and a lowest value depends on these cells' few most strained bonds. The search is less sure in a film with a metal. In three of six such cases, twice the effort found a top or products 0.3 to 0.4 eV lower (about half the lowest values' mean size). It moved medians by up to 0.4 eV (45% of their mean size) for H₂O, and by up to 1.9 eV (160%) for HBr in Al₂O₃, so a large molecule's typical values in a dense film mean little.", "definitions": "The molecule H–Y splits across one of the film's bonds M–X, to give M–Y and X–H. Here M is W, X is O, and Y is the molecule's Br. At a metal, Y usually ends among several cations, of which M is only one and needn't be the nearest, so a film's different bonds can give much the same products. Energies over the free gas include the strain of making room in a cell of fixed volume, which a surface would spare, and which can outweigh the bonds' own energies in a dense film or for a large molecule. The molecule reacts alone, inside the film. A second molecule, a surface, a charge or a radical can lower the barrier greatly. Other reactions, as where H goes to an atom that isn't bonded to M, weren't searched, and may be easier or end lower. These products too may lie lower once they have moved further apart. The top is the path's highest saddle, and the barrier counts from the lowest minimum found before it, which is usually the intact molecule near the bond or bound to M. Its way through the film to that minimum isn't included, and may be the slower step. The potential also proposed other forms of the molecule and of the products near the path's two ends, and the ways between those and the path weren't followed. The energy of reaction is that of the products' lowest form found. Where the film relaxed lower once the gas was taken away, energies count from that. Rates are for one bond, by harmonic transition-state theory, with no tunnelling or back reaction. Only the molecule, M, X and X's own H vibrate, none more softly than 60 cm⁻¹. A prefactor goes with the barrier as given, and so holds the zero-point term. The rate at 1 bar is the rate once there times the chance that a molecule is there, in equilibrium with an ideal gas, and free energies have each gas at 1 bar. The film needn't last at these temperatures.", "search": "The cells have 427 such bonds. The potential searched 24 at random, and 24 more whose tops or products were their cell's lowest in a quicker look at the rest. At the random ones it found a saddle at 15, the molecule splitting at another bond first at 7 and products that didn't last at 2. Those counts aren't DFT's.", "summary_eV": {"the lowest top over the free gas": {"r²SCAN+rVV10": -0.23, "r²SCAN": 0.02, "rev-vdW-DF2": -0.14, "PBE0-D3(BJ)": -0.05, "note": "Of the 6 bonds studied, the molecule splits at another bond first at 3. By the potential, the molecule splits at another bond first at 7 of 24 random bonds, so it may have easier ways to react. M and X stay bonded."}, "the barrier at the bond with the lowest top": {"r²SCAN+rVV10": 0.24, "r²SCAN": 0.27, "rev-vdW-DF2": 0.25, "PBE0-D3(BJ)": 0.39, "note": "Of the 6 bonds studied, the molecule splits at another bond first at 3. By the potential, the molecule splits at another bond first at 7 of 24 random bonds, so it may have easier ways to react. M and X stay bonded."}, "the lowest energy of reaction": {"r²SCAN+rVV10": -1.29, "r²SCAN": -1.04, "rev-vdW-DF2": -1.19, "PBE0-D3(BJ)": -1.02}, "a typical top over the free gas": {"r²SCAN+rVV10": 0.37, "r²SCAN": 0.67, "rev-vdW-DF2": 0.43, "PBE0-D3(BJ)": 0.52, "note": "It's over 2 bonds. The potential found a path of this reaction's own at only 15 of 24 random bonds. M and X stay bonded at 2 of them."}, "a typical barrier": {"note": "None is given at a metal, where it would mostly measure dragging a bound molecule from another cation to a crowded bond."}, "a typical energy of reaction": {"r²SCAN+rVV10": -0.34, "r²SCAN": -0.04, "rev-vdW-DF2": -0.25, "PBE0-D3(BJ)": -0.17, "note": "It's over 2 bonds. The potential found a path of this reaction's own at only 15 of 24 random bonds. M and X stay bonded at 2 of them."}}, "methods_agree_on": {"the sign of the lowest energy of reaction": true, "the sign of a typical energy of reaction": true, "the order of the bonds' tops": true, "the order of their energies of reaction": false}, "bonds": [{"cell": 1, "atoms_M_and_X": [102, 60], "chosen_for": "being typical", "outcome": "The path has one saddle. M and X stay bonded in the products.", "over_the_free_gas_and_the_bare_film_eV": {"before the top": {"r²SCAN+rVV10": -0.47, "r²SCAN": -0.21, "rev-vdW-DF2": -0.43, "PBE0-D3(BJ)": -0.51}, "top": {"r²SCAN+rVV10": 0.56, "r²SCAN": 0.88, "rev-vdW-DF2": 0.62, "PBE0-D3(BJ)": 0.7}, "products": {"r²SCAN+rVV10": -0.25, "r²SCAN": 0.09, "rev-vdW-DF2": -0.17, "PBE0-D3(BJ)": -0.04}}, "barrier_eV": {"r²SCAN+rVV10": 1.03, "r²SCAN": 1.09, "rev-vdW-DF2": 1.04, "PBE0-D3(BJ)": 1.22}, "r²SCAN+rVV10": {"zero-point_energies_to_add_eV": {"before the top": 0.03, "top": 0.06, "products": 0.13}, "top's_imaginary_wavenumber_with_the_rest_of_the_film_held_per_cm": 146, "bare_film": {"M's_neighbours_Å": "O 1.69, O 1.78, O 1.90, O 1.94, O 2.04", "X's_neighbours_Å": "W 1.69", "distances_Å": {"M–X": 1.69}, "Bader_charges": {"M": 2.98, "X": -0.78}, "gap_at_Γ_eV": {"r²SCAN+rVV10": 2.77, "PBE0-D3(BJ)": 4.51}}, "before the top": {"distances_Å": {"M–X": 1.7, "M–Y": 4.72, "Y–H": 1.43, "X–H": 2.01}, "Bader_charges": {"M": 2.99, "X": -0.83, "Y": -0.16, "H": 0.2}, "Y's_neighbours_Å": "H 1.43", "gap_at_Γ_eV": {"r²SCAN+rVV10": 1.83, "PBE0-D3(BJ)": 3.34}}, "top": {"distances_Å": {"M–X": 1.82, "M–Y": 3.31, "Y–H": 1.9, "X–H": 1.06}, "Bader_charges": {"M": 3.02, "X": -1.05, "Y": -0.58, "H": 0.6}, "gap_at_Γ_eV": {"r²SCAN+rVV10": 0.77, "PBE0-D3(BJ)": 2.11}}, "products": {"distances_Å": {"M–X": 1.86, "M–Y": 2.48, "Y–H": 3.33, "X–H": 0.98}, "Bader_charges": {"M": 2.97, "X": -1.16, "Y": -0.38, "H": 0.7}, "Y's_neighbours_Å": "W 2.48", "gap_at_Γ_eV": {"r²SCAN+rVV10": 1.73, "PBE0-D3(BJ)": 3.28}}, "atoms_about_M_at_the_top_Å": "W(M) 0.00 0.00 0.00; O 1.65 0.56 -0.26; O(X) -1.64 0.64 -0.44; O 0.07 -1.41 -1.21; O -0.21 -1.33 1.30; O -0.14 1.08 1.76; H(H) -1.53 1.46 -1.10; Br(Y) -0.32 2.59 -2.03; O -3.83 -0.82 -1.58", "rates": {"25 °C": {"log10_prefactor_per_s": 11.3, "log10_rate_once_there_per_s": -6.0, "log10_rate_at_1_bar_per_s": -6.1, "its_range_over_the_methods": [-10.9, -6.1], "free_energy_of_reaction_eV": 0.32}, "400 °C": {"log10_prefactor_per_s": 11.4, "log10_rate_once_there_per_s": 3.7, "log10_rate_at_1_bar_per_s": 0.3, "its_range_over_the_methods": [-2.1, 0.3], "free_energy_of_reaction_eV": 0.9}, "900 °C": {"log10_prefactor_per_s": 11.4, "log10_rate_once_there_per_s": 6.9, "log10_rate_at_1_bar_per_s": 2.4, "its_range_over_the_methods": [1.0, 2.4], "free_energy_of_reaction_eV": 1.65}}}}, {"cell": 1, "atoms_M_and_X": [104, 62], "chosen_for": "being typical", "no_result": "r²SCAN+rVV10 gave no result here. The search hadn't ended after 132 DFT calculations."}, {"cell": 2, "atoms_M_and_X": [92, 23], "chosen_for": "being typical", "no_result": "r²SCAN+rVV10 gave no result here. The search hadn't ended after 81 DFT calculations."}, {"cell": 2, "atoms_M_and_X": [94, 4], "chosen_for": "low products", "outcome": "By DFT, the molecule splits at another bond first, so only these products are given, as DFT relaxed them from the potential's.", "over_the_free_gas_and_the_bare_film_eV": {"products": {"r²SCAN+rVV10": -1.29, "r²SCAN": -1.04, "rev-vdW-DF2": -1.19, "PBE0-D3(BJ)": -1.02}}, "r²SCAN+rVV10": {"zero-point_energies_to_add_eV": {"products": 0.16}, "bare_film": {"M's_neighbours_Å": "O 1.71, O 1.76, O 1.89, O 1.96, O 2.08", "X's_neighbours_Å": "W 1.76, W 2.44", "angles_at_X_from_M_degrees": [126], "distances_Å": {"M–X": 1.76}, "Bader_charges": {"M": 2.94, "X": -1.01}, "gap_at_Γ_eV": {"r²SCAN+rVV10": 2.59, "PBE0-D3(BJ)": 4.34}}, "products": {"distances_Å": {"M–X": 2.28, "M–Y": 2.49, "Y–H": 2.76, "X–H": 0.97}, "Bader_charges": {"M": 2.9, "X": -1.32, "Y": -0.43, "H": 0.64}, "Y's_neighbours_Å": "W 2.49", "gap_at_Γ_eV": {"r²SCAN+rVV10": 2.02, "PBE0-D3(BJ)": 3.51}}, "atoms_about_M_in_the_products_Å": "W(M) 0.00 0.00 0.00; O -1.24 0.25 1.14; O -0.82 -1.01 -1.28; O 0.78 -1.61 0.84; O -0.39 1.60 -1.13; O(X) 1.76 -0.57 -1.33; Br(Y) 1.73 1.38 1.14; H(H) 2.49 0.05 -1.16; W 2.18 -2.55 0.08; O 3.50 -1.20 0.75; O 0.61 -2.09 -3.28; W 2.42 -1.95 -3.09; O 3.29 -2.58 -1.55; O 3.19 -0.45 -3.79", "rates": {"25 °C": {"free_energy_of_reaction_eV": -0.68}, "400 °C": {"free_energy_of_reaction_eV": -0.1}, "900 °C": {"free_energy_of_reaction_eV": 0.66}}}}, {"cell": 2, "atoms_M_and_X": [106, 28], "chosen_for": "a low top", "outcome": "By DFT, the molecule splits at another bond first, so only these products are given, as DFT relaxed them from the potential's. M and X stay bonded in the products.", "over_the_free_gas_and_the_bare_film_eV": {"products": {"r²SCAN+rVV10": -0.86, "r²SCAN": -0.54, "rev-vdW-DF2": -0.74, "PBE0-D3(BJ)": -0.73}}, "r²SCAN+rVV10": {"zero-point_energies_to_add_eV": {"products": 0.15}, "bare_film": {"M's_neighbours_Å": "O 1.69, O 1.84, O 1.85, O 1.93, O 2.02", "X's_neighbours_Å": "W 1.82, W 2.02", "angles_at_X_from_M_degrees": [145], "distances_Å": {"M–X": 2.02}, "Bader_charges": {"M": 3.0, "X": -1.03}, "gap_at_Γ_eV": {"r²SCAN+rVV10": 2.59, "PBE0-D3(BJ)": 4.34}}, "products": {"distances_Å": {"M–X": 2.16, "M–Y": 2.46, "Y–H": 2.84, "X–H": 0.99}, "Bader_charges": {"M": 2.9, "X": -1.25, "Y": -0.4, "H": 0.68}, "Y's_neighbours_Å": "W 2.46", "other_bonds_changed": {"made": {"O–W": 1}}, "gap_at_Γ_eV": {"r²SCAN+rVV10": 1.82, "PBE0-D3(BJ)": 3.35}}, "atoms_about_M_in_the_products_Å": "W(M) 0.00 0.00 0.00; O -1.07 1.19 0.54; O 1.02 -0.27 1.55; O -1.03 -1.55 0.40; O(X) 1.59 1.41 -0.40; O 1.34 -1.42 -0.95; Br(Y) -0.64 0.33 -2.35; H(H) 1.68 1.62 -1.37; O 1.25 2.55 1.97; O 3.34 0.94 1.67; W 2.78 2.66 0.72; O 1.96 2.33 -3.08; O 2.10 4.14 0.01; O 4.22 2.34 -0.31", "rates": {"25 °C": {"free_energy_of_reaction_eV": -0.26}, "400 °C": {"free_energy_of_reaction_eV": 0.32}, "900 °C": {"free_energy_of_reaction_eV": 1.06}}}}, {"cell": 3, "atoms_M_and_X": [83, 47], "chosen_for": "a low top", "outcome": "By DFT, the molecule splits at another bond first, so only these products are given, as DFT relaxed them from the potential's. M and X stay bonded in the products.", "over_the_free_gas_and_the_bare_film_eV": {"products": {"r²SCAN+rVV10": -1.26, "r²SCAN": -0.99, "rev-vdW-DF2": -1.12, "PBE0-D3(BJ)": -1.21}}, "r²SCAN+rVV10": {"zero-point_energies_to_add_eV": {"products": 0.14}, "bare_film": {"M's_neighbours_Å": "O 1.70, O 1.78, O 1.82, O 1.84", "X's_neighbours_Å": "W 1.70", "distances_Å": {"M–X": 1.7}, "Bader_charges": {"M": 2.91, "X": -0.82}, "gap_at_Γ_eV": {"r²SCAN+rVV10": 2.69, "PBE0-D3(BJ)": 4.42}}, "products": {"distances_Å": {"M–X": 1.84, "M–Y": 2.88, "Y–H": 4.16, "X–H": 0.98}, "Bader_charges": {"M": 2.96, "X": -1.11, "Y": -0.47, "H": 0.68}, "Y's_neighbours_Å": "W 2.67, W 2.88", "other_bonds_changed": {"made": {"W–Br(Y)": 1}}, "gap_at_Γ_eV": {"r²SCAN+rVV10": 2.13, "PBE0-D3(BJ)": 3.62}}, "atoms_about_M_in_the_products_Å": "W(M) 0.00 0.00 0.00; O -0.56 1.12 -1.22; O 1.22 -0.83 -1.01; O 0.59 1.13 1.29; O(X) -1.56 -0.87 0.42; H(H) -2.32 -0.87 -0.21; Br(Y) 1.13 -1.84 1.91; O -1.13 -2.38 -2.16; O -3.18 -0.40 -1.94; O 2.95 0.40 2.37; W 3.74 -1.32 2.08; O 1.81 -4.33 0.41", "rates": {"25 °C": {"free_energy_of_reaction_eV": -0.67}, "400 °C": {"free_energy_of_reaction_eV": -0.08}, "900 °C": {"free_energy_of_reaction_eV": 0.67}}}}, {"cell": 3, "atoms_M_and_X": [98, 25], "chosen_for": "being typical", "outcome": "The path has one saddle. M and X stay bonded in the products.", "over_the_free_gas_and_the_bare_film_eV": {"before the top": {"r²SCAN+rVV10": -0.59, "r²SCAN": -0.32, "rev-vdW-DF2": -0.55, "PBE0-D3(BJ)": -0.49}, "top": {"r²SCAN+rVV10": 0.19, "r²SCAN": 0.46, "rev-vdW-DF2": 0.25, "PBE0-D3(BJ)": 0.35}, "products": {"r²SCAN+rVV10": -0.43, "r²SCAN": -0.16, "rev-vdW-DF2": -0.33, "PBE0-D3(BJ)": -0.3}}, "barrier_eV": {"r²SCAN+rVV10": 0.78, "r²SCAN": 0.78, "rev-vdW-DF2": 0.8, "PBE0-D3(BJ)": 0.84}, "r²SCAN+rVV10": {"zero-point_energies_to_add_eV": {"before the top": 0.03, "top": -0.01, "products": 0.15}, "top's_imaginary_wavenumber_with_the_rest_of_the_film_held_per_cm": 721, "bare_film": {"M's_neighbours_Å": "O 1.73, O 1.81, O 1.88, O 1.91, O 2.03", "X's_neighbours_Å": "W 1.91, W 1.92", "angles_at_X_from_M_degrees": [108], "distances_Å": {"M–X": 1.91}, "Bader_charges": {"M": 2.99, "X": -1.05}, "gap_at_Γ_eV": {"r²SCAN+rVV10": 2.69, "PBE0-D3(BJ)": 4.42}}, "before the top": {"distances_Å": {"M–X": 1.91, "M–Y": 3.22, "Y–H": 1.49, "X–H": 3.87}, "Bader_charges": {"M": 2.98, "X": -1.05, "Y": -0.3, "H": 0.32}, "Y's_neighbours_Å": "H 1.49", "gap_at_Γ_eV": {"r²SCAN+rVV10": 2.37, "PBE0-D3(BJ)": 3.92}}, "top": {"distances_Å": {"M–X": 2.0, "M–Y": 2.89, "Y–H": 1.62, "X–H": 1.37}, "Bader_charges": {"M": 2.96, "X": -1.11, "Y": -0.4, "H": 0.4}, "gap_at_Γ_eV": {"r²SCAN+rVV10": 2.13, "PBE0-D3(BJ)": 3.69}}, "products": {"distances_Å": {"M–X": 2.15, "M–Y": 2.57, "Y–H": 2.6, "X–H": 0.98}, "Bader_charges": {"M": 2.92, "X": -1.2, "Y": -0.53, "H": 0.64}, "Y's_neighbours_Å": "W 2.57", "gap_at_Γ_eV": {"r²SCAN+rVV10": 1.73, "PBE0-D3(BJ)": 3.21}}, "atoms_about_M_at_the_top_Å": "W(M) 0.00 0.00 0.00; O 1.02 -1.33 0.43; O 1.12 1.40 0.35; O -0.97 0.12 1.55; O(X) 0.08 -0.30 -1.98; O -1.82 -0.86 -0.61; H(H) -0.55 0.90 -2.11; Br(Y) -1.26 2.18 -1.42; W -1.07 -1.86 -2.35; O -0.22 -3.01 -1.45; O -2.09 -0.37 -3.68; O -0.48 -2.42 -4.01", "rates": {"25 °C": {"log10_prefactor_per_s": 13.1, "log10_rate_once_there_per_s": 0.0, "log10_rate_at_1_bar_per_s": 0.0, "its_range_over_the_methods": [-2.3, 0.0], "free_energy_of_reaction_eV": 0.16}, "400 °C": {"log10_prefactor_per_s": 12.8, "log10_rate_once_there_per_s": 7.0, "log10_rate_at_1_bar_per_s": 4.0, "its_range_over_the_methods": [2.0, 4.0], "free_energy_of_reaction_eV": 0.72}, "900 °C": {"log10_prefactor_per_s": 12.7, "log10_rate_once_there_per_s": 9.4, "log10_rate_at_1_bar_per_s": 4.8, "its_range_over_the_methods": [3.6, 4.8], "free_energy_of_reaction_eV": 1.44}}}}, {"cell": 3, "atoms_M_and_X": [107, 50], "chosen_for": "being typical", "no_result": "r²SCAN+rVV10 gave no result here. The search hadn't ended after 90 DFT calculations."}, {"cell": 3, "atoms_M_and_X": [108, 71], "chosen_for": "a low top", "outcome": "The path has one saddle. With the rest of the film held, the reacting atoms have no unstable vibration at the top, so their softest stands in for it, and any rate is rougher. The products' lowest form is 0.06 eV under the path's own end. M and X stay bonded in the products.", "over_the_free_gas_and_the_bare_film_eV": {"before the top": {"r²SCAN+rVV10": -0.47, "r²SCAN": -0.24, "rev-vdW-DF2": -0.4, "PBE0-D3(BJ)": -0.44}, "top": {"r²SCAN+rVV10": -0.23, "r²SCAN": 0.02, "rev-vdW-DF2": -0.14, "PBE0-D3(BJ)": -0.05}, "products": {"r²SCAN+rVV10": -1.15, "r²SCAN": -0.86, "rev-vdW-DF2": -1.05, "PBE0-D3(BJ)": -0.9}}, "barrier_eV": {"r²SCAN+rVV10": 0.24, "r²SCAN": 0.27, "rev-vdW-DF2": 0.25, "PBE0-D3(BJ)": 0.39}, "r²SCAN+rVV10": {"zero-point_energies_to_add_eV": {"before the top": 0.05, "top": 0.02, "products": 0.13}, "bare_film": {"M's_neighbours_Å": "O 1.70, O 1.79, O 1.85, O 1.85, O 2.26", "X's_neighbours_Å": "W 1.70", "distances_Å": {"M–X": 1.7}, "Bader_charges": {"M": 2.98, "X": -0.8}, "gap_at_Γ_eV": {"r²SCAN+rVV10": 2.69, "PBE0-D3(BJ)": 4.42}}, "before the top": {"distances_Å": {"M–X": 1.7, "M–Y": 3.19, "Y–H": 1.43, "X–H": 3.22}, "Bader_charges": {"M": 2.98, "X": -0.8, "Y": -0.05, "H": 0.15}, "Y's_neighbours_Å": "H 1.43, W 3.19", "gap_at_Γ_eV": {"r²SCAN+rVV10": 2.68, "PBE0-D3(BJ)": 4.4}}, "top": {"distances_Å": {"M–X": 1.75, "M–Y": 3.88, "Y–H": 1.53, "X–H": 1.46}, "Bader_charges": {"M": 3.01, "X": -0.9, "Y": -0.33, "H": 0.37}, "gap_at_Γ_eV": {"r²SCAN+rVV10": 2.03, "PBE0-D3(BJ)": 3.55}}, "products": {"distances_Å": {"M–X": 1.84, "M–Y": 2.6, "Y–H": 4.01, "X–H": 0.99}, "Bader_charges": {"M": 3.04, "X": -1.11, "Y": -0.44, "H": 0.68}, "Y's_neighbours_Å": "W 2.60, W 2.95", "other_bonds_changed": {"made": {"W–Br(Y)": 1}}, "gap_at_Γ_eV": {"r²SCAN+rVV10": 2.19, "PBE0-D3(BJ)": 3.68}}, "atoms_about_M_at_the_top_Å": "W(M) 0.00 0.00 0.00; O(X) -0.85 -0.92 1.21; O 1.54 0.65 0.62; O 0.48 -1.59 -0.93; O -1.12 1.50 0.40; O -0.33 0.59 -1.79; H(H) -2.30 -0.87 1.05; O -1.91 -2.83 -1.04; Br(Y) -3.77 -0.66 0.66; O -5.62 0.45 -1.38", "rates": {"25 °C": {"log10_prefactor_per_s": 12.5, "log10_rate_once_there_per_s": 8.5, "log10_rate_at_1_bar_per_s": 8.2, "its_range_over_the_methods": [4.3, 8.2], "free_energy_of_reaction_eV": -0.56}, "400 °C": {"log10_prefactor_per_s": 12.1, "log10_rate_once_there_per_s": 10.3, "log10_rate_at_1_bar_per_s": 6.5, "its_range_over_the_methods": [4.6, 6.5], "free_energy_of_reaction_eV": 0.03}, "900 °C": {"log10_prefactor_per_s": 11.9, "log10_rate_once_there_per_s": 10.9, "log10_rate_at_1_bar_per_s": 6.0, "its_range_over_the_methods": [4.9, 6.0], "free_energy_of_reaction_eV": 0.8}}}}], "run_times": ["r²SCAN+rVV10 relaxation of the film alone, in VASP, 3 runs (108 atoms): 935 to 4,191 s each on 16 vCPUs (AMD EPYC, Intel Xeon).", "a search for the reaction's paths with the learned potential PET-MAD and D3(BJ), 3 runs (110 atoms): 7,204 to 8,867 s each on 8 vCPUs (AMD EPYC).", "r²SCAN+rVV10 search for the saddle and its two sides, in VASP, with the learned potential PET-MAD choosing the steps, 9 runs (110 atoms): 3,887 to 29,147 s each on 16 vCPUs (AMD EPYC, Intel Xeon).", "r²SCAN+rVV10 relaxation of the products, in VASP, with the learned potential PET-MAD choosing the steps, 9 runs (110 atoms): 727 to 9,092 s each on 16 vCPUs (AMD EPYC, Intel Xeon).", "single points in r²SCAN+rVV10, then rev-vdW-DF2, then r²SCAN, then PBE0-D3(BJ), in VASP, 16 runs (2 to 110 atoms): 338 to 13,806 s each on 16 vCPUs (AMD EPYC, Intel Xeon).", "r²SCAN+rVV10 vibrations of the reacting atoms, by finite differences, in VASP, 18 runs (108 to 110 atoms): 1,118 to 5,127 s each on 16 vCPUs (AMD EPYC, Intel Xeon).", "r²SCAN+rVV10 single points with no spin, opposed spins and as a triplet, in VASP, 9 runs (110 atoms): 2,013 to 8,033 s each on 16 vCPUs (AMD EPYC, Intel Xeon).", "r²SCAN+rVV10 relaxation of the film once the gas is taken out, in VASP, with the learned potential PET-MAD choosing the steps, 7 runs (108 atoms): 707 to 3,119 s each on 16 vCPUs (AMD EPYC, Intel Xeon).", "r²SCAN+rVV10 relaxation and vibrations of the free gas, in VASP (2 atoms): 370 s on 16 vCPUs (AMD EPYC)."]}